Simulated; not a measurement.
{"formula": "Ba8Pt4Ag", "space_group": "Cm", "property": "Bader charges", "method": {"name": "r²SCAN, with Bader's analysis of the density", "program": "our DFT code", "known_error": "In our tests on over 100 crystals, our DFT code's and VASP's mean charges of an element differed by 0.01 e in the median, and by about 0.3 e at most, in perchlorates, where our DFT code's match a calculation with all the electrons."}, "notes": ["Sites are numbered by element in the order of the structure's list, and are given only where an element's atoms differ by 0.05 e or more.", "A Bader charge is not an oxidation state: in a salt it's usually smaller, and in an alloy it also counts how the atoms share the space.", "Our own script averages the atoms' charges, and gives any maximum of the density on a bond between two like atoms of a non-metal or metalloid to those atoms.", "Electrons between the atoms, as in an electride, count as an atom's unless the density has a maximum there.", "The values leave out spin–orbit coupling."], "caution": "The crystal's structure or ground state is in some doubt; see the notes after the results.", "values": {"mean_charges_e": {"Ba": 1.02, "Pt": -1.8, "Ag": -0.99}, "charges_of_unlike_sites_e": {"Ba1": 1.01, "Ba2": 0.97, "Ba3": 1.16, "Ba4": 0.89, "Ba5": 1.08, "Ba6": 1.02, "Ba7": 0.92, "Ba8": 1.15, "Pt1": -1.78, "Pt2": -1.76, "Pt3": -1.85, "Pt4": -1.8}, "mean_basin_volumes_Å3": {"Ba": 41.0, "Pt": 46.1, "Ag": 63.9}}, "structure": {"cell": {"a": 22.243, "b": 4.637, "c": 15.921, "beta": 135.38}, "sites": [["Ba", "2a", 0, 0, 0], ["Ba", "2a", 0.0166, 0, 0.2805], ["Ba", "2a", 0.0369, 0, 0.6944], ["Ba", "2a", 0.308, 0, 0.9572], ["Ba", "2a", 0.3988, 0, 0.373], ["Ba", "2a", 0.6682, 0, 0.6241], ["Ba", "2a", 0.6909, 0, 0.041], ["Ba", "2a", 0.7101, 0, 0.3255], ["Pt", "2a", 0.0335, 0, 0.4934], ["Pt", "2a", 0.1978, 0, 0.1773], ["Pt", "2a", 0.5084, 0, 0.1414], ["Pt", "2a", 0.676, 0, 0.8295], ["Ag", "2a", 0.3657, 0, 0.5592]], "relaxed_in": "r²SCAN", "starting_structure": "a calculated one from the Alexandria database"}, "ground_state": {"method": "r²SCAN", "program": "our DFT code", "energy_above_hull_meV_per_atom": 77, "magnetic_order": "none"}, "notes_on_the_results": {"notes": ["The remaining notes are on the crystal's structure and ground state.", "The crystal's relaxation moved far from the starting structure."]}, "run_times": {"this_property": ["Our DFT code, r²SCAN single point with Bader charges (13 atoms, 180 k-points): 74 s on 16 vCPUs (Intel Xeon)."]}}